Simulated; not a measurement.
{"material": "amorphous SiO₂/largely crystalline HfO₂ with an oxide layer of 75% Ge and 25% Ta", "family": "dipole layers between amorphous silica and largely crystalline hafnia", "design": {"dopant": "Ta", "codopant": "Ge", "share": 75}, "added_cations_1e14_per_cm2": {"Ge": 5.44, "Ta": 1.81}, "method": "Learned potentials made this structure. NEP89 quenched the two films, and PET-MAD relaxed them, and then, with every mass set to 25 u, melted the middle of the stack at 5000 K, held it at 3200 K for 4.5 ps, cooled it to 1400 K in 9 ps and then to 100 K, and relaxed it. r²SCAN at 500 eV (PAW, Γ point, dipole correction) then relaxed it for up to 12 steps, towards 0.12 eV/Å. Atoms tagged 0 stayed where the potentials put them, and those tagged 2 moved as one body. The undoped stacks' and crystalline oxides' values were calculated beforehand in the DFT code, with the same PAW files. A threshold shift is the vacuum step of a blank, which is the same stack with a layer of HfO₂, less this stack's.", "check_against_measurements": "This method missed its check: for six elements, differences between mean shifts were 0.32 V off, where 0.25 was allowed and predicting no change gives 0.44. That supports a large change's direction, and not its size. The other quantities are unchecked. No measured shift was compared for Ge.", "limits": "There is no silicon channel, gate metal or fixed charge, and the layer was put at the interface by hand. The potentials have no explicit long-range electrostatics. PET-MAD's energies favour large dipoles more than r²SCAN's do, so it probably exaggerates differences between layers. The slab's free faces can set its gap. The melt's height is fixed by an assumed volume for each oxide, which the added thickness mostly repeats.", "note": "This is one small glass. Its step scatters from glass to glass by 0.6 to 1.2 V, depending on the layer, so only the mean of many is a prediction. A state's shares are as the DFT code divides it among the atoms, and another division would give other shares.", "zero_of_the_shifts": "The blank only adds HfO₂ to HfO₂, which should shift nothing, yet its vacuum step lies 0.26 ± 0.05 V from that of the stack with no layer, for an unknown cause. So the zero of these shifts is unsure by about that much, and those from the blank were mostly more negative than the measured ones. This layer's mean shift is negative from the blank and positive from the stack with no layer, so the calculation doesn't show which way it moves a threshold.", "threshold_shift_of_all_cells_V": {"mean": -0.209, "standard_error": 0.072, "cells": 126, "mean_from_the_stack_with_no_layer": 0.06}, "r2SCAN": {"vacuum_step_hafnia_less_silica_eV": -2.029, "slab_gap_eV": 4.425, "highest_filled_state_shares": {"O": 0.94, "Si": 0.01, "Hf": 0.04, "Ge": 0.0, "Ta": 0.01}, "lowest_empty_state_shares": {"O": 0.38, "Si": 0.0, "Hf": 0.6, "Ge": 0.0, "Ta": 0.02}, "threshold_shift_V": 0.252, "largest_force_left_eV_per_angstrom": 0.101, "dopants": {"Ge": {"effective_coordination_number": 4.0, "oxygen_bond_angstrom": 1.753, "share_of_its_oxygens_on_Si": 0.65, "share_of_its_oxygens_on_Hf": 0.26}, "Ta": {"effective_coordination_number": 5.2, "oxygen_bond_angstrom": 1.941, "share_of_its_oxygens_on_Si": 0.27, "share_of_its_oxygens_on_Hf": 0.55}}, "Si_O_Si_bridges": 36, "oxygens_on_one_Si": 24, "O_O_bonds": 0}, "structure_from_the_learned_potentials": {"cell_angstrom": [10.5, 10.5, 30.0], "elements": "O O Si O Si Si Si O O O O Si O O O O O O O Si O Si O Si O Si Si O O Si O Si O O O O O Si O O Si O Si Si O O Si O O O O Si Si O O O Si O Si O O O O O O O O Si O Si Si O O O O O Hf O O Hf Hf Hf O O Hf O O O O O Hf O O Hf Hf Hf Hf O O O O O Hf O Hf O O O Hf O O O O O O O Hf Hf Hf Hf Hf O Hf Hf O O O O O O Hf O O Hf O O O Hf O O Hf O O O O O Ge O O O Ta O O Ge Ge O O O O O O O O O Ge O Ge Ta Ge", "tags": "1010111001001001011010101001001001000011101110100000010011100111011000101121211111112112222112121211112112212112222211111121211111112111122111111111111111111111111111111", "positions_angstrom": [[1.661, 2.01, 11.691], [4.858, 1.587, 7.804], [5.059, 6.968, 9.69], [4.294, 5.002, 6.883], [0.199, 5.889, 17.416], [2.952, 1.053, 11.55], [6.212, 6.075, 14.768], [9.667, 4.363, 6.287], [8.791, 8.791, 8.43], [3.886, 1.146, 12.863], [9.619, 6.216, 7.95], [8.195, 3.984, 6.908], [4.345, 6.134, 10.886], [8.882, 0.385, 5.336], [7.023, 5.058, 6.552], [10.424, 3.591, 9.963], [2.601, 3.229, 6.071], [3.736, 1.414, 10.185], [7.106, 0.153, 10.806], [2.325, 1.642, 6.172], [3.152, 5.946, 13.328], [7.65, 1.052, 6.182], [0.374, 9.175, 12.424], [9.894, 7.629, 8.687], [8.027, 2.6, 10.763], [5.708, 5.776, 7.14], [1.197, 8.036, 6.411], [2.739, 8.694, 13.679], [0.794, 8.129, 8.008], [0.125, 5.529, 6.857], [5.915, 8.194, 10.377], [8.999, 10.402, 8.436], [2.305, 1.253, 7.775], [8.046, 8.529, 11.958], [0.942, 1.291, 5.429], [7.701, 0.554, 7.734], [5.988, 5.991, 8.727], [3.509, 1.893, 8.682], [5.688, 9.706, 12.6], [9.163, 1.076, 12.502], [2.946, 6.064, 11.721], [0.524, 9.231, 5.558], [6.675, 9.206, 11.409], [5.311, 0.584, 13.392], [10.056, 6.99, 16.383], [8.339, 3.732, 8.505], [1.956, 8.818, 12.256], [3.242, 3.494, 8.691], [4.696, 9.592, 7.248], [5.389, 7.23, 6.478], [7.774, 2.646, 6.129], [4.857, 0.524, 6.546], [4.173, 8.086, 7.155], [8.351, 5.127, 10.839], [3.883, 7.493, 8.649], [3.593, 0.827, 5.563], [8.798, 3.812, 10.012], [2.014, 2.707, 18.334], [9.314, 0.764, 16.584], [1.544, 5.079, 7.517], [6.196, 0.616, 5.648], [10.185, 3.714, 12.631], [2.119, 4.775, 11.238], [10.057, 7.446, 10.26], [0.556, 6.672, 5.79], [9.409, 0.471, 9.902], [2.151, 7.444, 11.422], [10.387, 0.167, 5.916], [2.803, 8.039, 6.295], [2.924, 4.26, 7.286], [8.424, 1.074, 11.052], [10.269, 0.291, 7.526], [4.953, 2.703, 21.407], [8.454, 1.004, 21.87], [6.025, 4.443, 22.84], [8.086, 7.826, 18.088], [1.75, 6.19, 23.817], [7.49, 6.32, 20.141], [8.242, 3.566, 14.018], [1.448, 6.176, 20.231], [3.424, 4.307, 18.054], [3.441, 0.852, 17.934], [9.834, 2.714, 19.399], [8.407, 7.88, 21.897], [9.436, 0.941, 23.595], [7.364, 8.807, 15.77], [5.435, 0.166, 14.942], [6.024, 0.943, 22.848], [8.222, 2.691, 23.942], [3.08, 7.941, 23.779], [6.913, 6.196, 22.222], [10.016, 6.647, 12.874], [5.119, 7.296, 14.729], [1.751, 9.687, 23.821], [4.016, 7.943, 21.9], [6.914, 2.692, 22.223], [1.313, 2.722, 20.214], [8.22, 6.185, 23.938], [2.717, 1.459, 16.233], [0.39, 4.524, 20.676], [7.374, 2.452, 20.11], [2.522, 6.211, 21.984], [9.437, 4.442, 23.582], [3.864, 9.446, 16.537], [6.629, 2.432, 18.092], [3.076, 0.939, 23.768], [10.499, 2.683, 22.879], [0.408, 7.857, 20.596], [6.914, 9.693, 22.226], [8.365, 4.407, 21.798], [3.025, 0.934, 20.02], [8.219, 9.687, 23.948], [10.498, 6.189, 22.882], [10.498, 9.687, 22.89], [6.023, 7.943, 22.849], [0.711, 4.436, 24.655], [4.017, 4.442, 21.935], [4.003, 0.941, 21.891], [6.554, 6.337, 18.163], [8.849, 4.38, 19.817], [8.71, 5.23, 12.755], [4.657, 2.78, 18.297], [9.436, 7.941, 23.591], [8.928, 8.078, 19.925], [3.078, 4.443, 23.767], [4.982, 6.185, 21.372], [8.76, 1.261, 15.149], [2.489, 9.638, 21.936], [9.855, 6.004, 18.864], [2.917, 4.507, 20.072], [3.399, 7.838, 17.804], [4.972, 9.69, 21.363], [0.71, 0.941, 24.664], [9.017, 0.862, 19.875], [2.292, 9.625, 18.316], [7.327, 6.29, 13.641], [2.753, 4.131, 16.232], [1.75, 2.688, 23.815], [0.709, 7.936, 24.662], [5.551, 0.497, 17.797], [1.438, 9.662, 20.108], [0.092, 1.579, 17.07], [8.209, 0.991, 17.825], [2.485, 2.706, 21.955], [9.791, 9.708, 16.484], [7.675, 9.688, 20.304], [9.709, 8.023, 11.859], [6.873, 6.063, 16.245], [3.011, 7.786, 19.967], [0.488, 0.909, 20.658], [1.36, 2.793, 16.238], [5.598, 4.574, 14.431], [2.544, 10.015, 11.37], [0.927, 3.545, 11.387], [6.57, 3.121, 14.531], [0.186, 4.41, 16.83], [1.714, 6.204, 18.144], [0.606, 2.442, 14.545], [2.734, 7.09, 16.058], [10.0, 9.673, 19.219], [6.27, 1.912, 13.301], [5.482, 8.158, 17.85], [7.356, 4.375, 18.36], [6.569, 2.664, 16.168], [8.844, 8.271, 16.553], [4.567, 5.933, 18.178], [9.516, 2.213, 13.811], [5.725, 9.621, 16.489], [3.367, 7.258, 14.474]]}, "structure_after_r2SCAN": {"cell_angstrom": [10.5, 10.5, 30.0], "elements": "O O Si O Si Si Si O O O O Si O O O O O O O Si O Si O Si O Si Si O O Si O Si O O O O O Si O O Si O Si Si O O Si O O O O Si Si O O O Si O Si O O O O O O O O Si O Si Si O O O O O Hf O O Hf Hf Hf O O Hf O O O O O Hf O O Hf Hf Hf Hf O O O O O Hf O Hf O O O Hf O O O O O O O Hf Hf Hf Hf Hf O Hf Hf O O O O O O Hf O O Hf O O O Hf O O Hf O O O O O Ge O O O Ta O O Ge Ge O O O O O O O O O Ge O Ge Ta Ge", "tags": "1010111001001001011010101001001001000011101110100000010011100111011000101121211111112112222112121211112112212112222211111121211111112111122111111111111111111111111111111", "positions_angstrom": [[1.515, 1.726, 11.736], [4.858, 1.587, 7.804], [4.975, 6.846, 9.69], [4.294, 5.002, 6.883], [-0.186, 5.228, 17.448], [2.829, 0.812, 11.516], [5.987, 5.673, 14.821], [9.667, 4.363, 6.287], [8.791, 8.791, 8.43], [3.739, 0.847, 12.855], [9.619, 6.216, 7.95], [8.195, 3.984, 6.908], [4.198, 5.919, 10.774], [8.882, 0.385, 5.336], [7.023, 5.058, 6.552], [10.283, 3.331, 10.069], [2.601, 3.229, 6.071], [3.6, 1.309, 10.178], [6.988, -0.072, 10.789], [2.325, 1.642, 6.172], [3.123, 5.642, 13.255], [7.65, 1.052, 6.182], [0.301, 8.931, 12.477], [9.894, 7.629, 8.687], [7.822, 2.424, 10.708], [5.708, 5.776, 7.14], [1.197, 8.036, 6.411], [2.65, 8.375, 13.686], [0.794, 8.129, 8.008], [0.125, 5.529, 6.857], [5.835, 7.991, 10.449], [8.999, 10.402, 8.436], [2.305, 1.253, 7.775], [7.964, 8.334, 12.02], [0.942, 1.291, 5.429], [7.701, 0.554, 7.734], [5.988, 5.991, 8.727], [3.509, 1.893, 8.682], [5.587, 9.416, 12.63], [8.932, 0.843, 12.496], [2.835, 5.791, 11.66], [0.524, 9.231, 5.558], [6.603, 8.996, 11.446], [5.097, 0.213, 13.462], [9.687, 6.359, 16.443], [8.339, 3.732, 8.505], [1.872, 8.562, 12.254], [3.242, 3.494, 8.691], [4.696, 9.592, 7.248], [5.389, 7.23, 6.478], [7.774, 2.646, 6.129], [4.857, 0.524, 6.546], [4.173, 8.086, 7.155], [8.263, 4.913, 10.961], [3.883, 7.493, 8.649], [3.593, 0.827, 5.563], [8.679, 3.642, 10.046], [1.615, 2.069, 18.4], [8.972, 0.16, 16.589], [1.544, 5.079, 7.517], [6.196, 0.616, 5.648], [10.066, 3.468, 12.761], [1.993, 4.485, 11.248], [9.993, 7.371, 10.261], [0.556, 6.672, 5.79], [9.335, 0.413, 9.929], [2.013, 7.171, 11.437], [10.387, 0.167, 5.916], [2.803, 8.039, 6.295], [2.924, 4.26, 7.286], [8.251, 0.91, 11.029], [10.269, 0.291, 7.526], [4.511, 1.973, 21.461], [8.012, 0.299, 21.919], [5.576, 3.713, 22.891], [7.72, 7.18, 18.144], [1.301, 5.459, 23.868], [7.076, 5.638, 20.185], [8.035, 3.21, 14.128], [1.055, 5.478, 20.254], [3.095, 3.588, 18.149], [3.094, 0.104, 17.945], [9.422, 2.015, 19.461], [7.956, 7.157, 21.957], [8.986, 0.21, 23.645], [7.045, 8.24, 15.834], [5.052, -0.353, 14.977], [5.574, 0.212, 22.898], [7.772, 1.96, 23.992], [2.631, 7.211, 23.829], [6.464, 5.465, 22.272], [9.855, 6.424, 12.916], [4.895, 6.934, 14.898], [1.302, 8.956, 23.871], [3.57, 7.211, 21.956], [6.465, 1.962, 22.273], [0.886, 2.028, 20.26], [7.77, 5.455, 23.988], [2.384, 0.813, 16.296], [-0.025, 3.835, 20.734], [6.95, 1.737, 20.137], [2.081, 5.49, 22.039], [8.988, 3.711, 23.633], [3.446, 8.832, 16.599], [6.255, 1.749, 18.104], [2.627, 0.208, 23.819], [10.05, 1.953, 22.929], [-0.006, 7.139, 20.659], [6.465, 8.962, 22.276], [7.916, 3.687, 21.841], [2.611, 0.193, 20.049], [7.77, 8.956, 23.998], [10.049, 5.458, 22.932], [10.048, 8.956, 22.941], [5.574, 7.212, 22.9], [0.262, 3.706, 24.705], [3.575, 3.714, 22.001], [3.555, 0.208, 21.941], [6.173, 5.682, 18.208], [8.438, 3.682, 19.866], [8.606, 4.956, 12.869], [4.28, 2.029, 18.354], [8.987, 7.211, 23.641], [8.521, 7.376, 19.998], [2.629, 3.712, 23.817], [4.546, 5.452, 21.428], [8.45, 0.761, 15.176], [2.05, 8.913, 21.989], [9.474, 5.296, 18.899], [2.513, 3.812, 20.134], [3.009, 7.158, 17.809], [4.534, 8.957, 21.414], [0.261, 0.211, 24.714], [8.602, 0.159, 19.924], [1.876, 8.894, 18.358], [7.123, 5.94, 13.728], [2.432, 3.484, 16.324], [1.3, 1.958, 23.866], [0.26, 7.205, 24.713], [5.223, -0.198, 17.756], [1.026, 8.958, 20.146], [-0.236, 0.93, 17.109], [7.862, 0.354, 17.83], [2.045, 1.976, 22.007], [9.431, 9.097, 16.476], [7.258, 8.98, 20.367], [9.614, 7.807, 11.893], [6.617, 5.505, 16.303], [2.604, 7.064, 20.014], [0.067, 0.204, 20.708], [1.033, 2.164, 16.308], [5.356, 4.196, 14.427], [2.471, 9.748, 11.343], [0.781, 3.273, 11.492], [6.343, 2.761, 14.614], [-0.185, 3.761, 16.836], [1.329, 5.559, 18.149], [0.326, 1.905, 14.582], [2.426, 6.499, 15.992], [9.587, 8.968, 19.27], [6.105, 1.497, 13.444], [5.082, 7.478, 17.826], [6.957, 3.704, 18.418], [6.202, 2.202, 16.218], [8.495, 7.656, 16.625], [4.204, 5.24, 18.218], [9.215, 1.806, 13.915], [5.329, 8.942, 16.417], [3.143, 6.883, 14.478]]}, "run_times": ["melt and quench of 2 cells with the learned potential PET-MAD, 64 runs (169 atoms): 2,138 to 6,758 s each on 4 vCPUs (AMD EPYC, Intel Xeon).", "r²SCAN relaxation, 127 runs (169 atoms): 109 to 902 s each on 16 vCPUs (AMD EPYC, Intel Xeon).", "HSE06 single point, 4 runs (169 atoms): 449 to 876 s each on 16 vCPUs (AMD EPYC, Intel Xeon)."]}